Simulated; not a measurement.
{"formula": "RbMgFe2Br8", "space_group": "P1", "property": "electric field gradients and quadrupole couplings", "method": {"name": "r²SCAN+U+rVV10 (U = 2.5 eV on Fe)", "program": "dft", "known_error": "In our tests on 74 crystals, none a known magnet or with a U, 83 quadrupole couplings lay typically 10% from the measured ones, but small ones can be far off, and in four salts with nearly degenerate d orbitals Fe's Mössbauer splittings were mostly 1.6 to 3 times too large."}, "notes": ["The gradients are for atoms at rest. Vzz is the tensor's principal value of largest size. A coupling is the size of eQVzz/h, for the isotope's tabulated quadrupole moment Q (Stone, IAEA, INDC(NDS)-0833, 2021). A site's number counts its element's sites in the structure's order.", "The gradients are those of the magnetic state, whose order, uneven filling of the orbitals or slight distortion can give a site a gradient or an asymmetry that the structure's symmetry forbids. Where it makes a site's atoms differ, the largest is given. An NQR line leaves out the hyperfine field of that order, which would split it.", "The remaining notes are on the crystal's structure and ground state.", "In our tests on five chlorides and bromides, the gap in r²SCAN with a U was up to 1.5 eV too narrow.", "r²SCAN+U+rVV10 can choose the wrong magnetic order, or give one to a crystal that really has none.", "With a U, an order of the d orbitals can distort a crystal far more than it really does."], "caution": "Some of these results are doubtful; see the notes after them.", "structure": {"cell": {"a": 6.631, "b": 6.66, "c": 9.419, "alpha": 90.17, "beta": 90.55, "gamma": 119.67}, "sites": [["Rb", "1a", 0, 0, 0], ["Mg", "1a", 0.0024, 0.0011, 0.5348], ["Fe", "1a", 0.3327, 0.6645, 0.2754], ["Fe", "1a", 0.6709, 0.337, 0.7627], ["Br", "1a", 0.0239, 0.3374, 0.6827], ["Br", "1a", 0.319, 0.9796, 0.6823], ["Br", "1a", 0.3244, 0.3183, 0.3469], ["Br", "1a", 0.329, 0.6614, 0.0288], ["Br", "1a", 0.6588, 0.3228, 0.0175], ["Br", "1a", 0.6686, 0.6869, 0.681], ["Br", "1a", 0.6795, 0.0039, 0.3466], ["Br", "1a", 0.9945, 0.6751, 0.3455]], "relaxed_in": "r²SCAN+U+rVV10 (U = 2.5 eV on Fe)", "starting_structure": "a calculated one from the Alexandria database"}, "values": {"sites": {"Rb": {"Vzz_1e21_V_per_m2": 0.36, "asymmetry": 0.91, "isotope": "87Rb", "quadrupole_coupling_size_MHz": 1.17, "highest_NQR_line_MHz": 0.659}, "Mg": {"Vzz_1e21_V_per_m2": 0.27, "asymmetry": 0.48, "isotope": "25Mg", "quadrupole_coupling_size_MHz": 1.29, "highest_NQR_line_MHz": 0.372}, "Fe1": {"Vzz_1e21_V_per_m2": -1.93, "asymmetry": 0.12}, "Fe2": {"Vzz_1e21_V_per_m2": 19.1, "asymmetry": 0.04}, "Br1": {"Vzz_1e21_V_per_m2": 17.1, "asymmetry": 0.42, "Vzz_axis": "at 22° to its shortest bond (to Fe)", "isotope": "79Br", "quadrupole_coupling_size_MHz": 127, "highest_NQR_line_MHz": 65.6}, "Br2": {"Vzz_1e21_V_per_m2": 16.9, "asymmetry": 0.54, "Vzz_axis": "at 23° to its shortest bond (to Fe)", "isotope": "79Br", "quadrupole_coupling_size_MHz": 126, "highest_NQR_line_MHz": 66.1}, "Br3": {"Vzz_1e21_V_per_m2": 22.9, "asymmetry": 0.31, "Vzz_axis": "towards a neighbouring Fe", "isotope": "79Br", "quadrupole_coupling_size_MHz": 171, "highest_NQR_line_MHz": 86.7}, "Br4": {"Vzz_1e21_V_per_m2": 21.3, "asymmetry": 0.01, "Vzz_axis": "along c (towards a neighbouring Fe)", "isotope": "79Br", "quadrupole_coupling_size_MHz": 159, "highest_NQR_line_MHz": 79.4}, "Br5": {"Vzz_1e21_V_per_m2": 15.4, "asymmetry": 0.06, "Vzz_axis": "along c (towards a neighbouring Fe)", "isotope": "79Br", "quadrupole_coupling_size_MHz": 115, "highest_NQR_line_MHz": 57.7}, "Br6": {"Vzz_1e21_V_per_m2": 17.1, "asymmetry": 0.62, "Vzz_axis": "at 20° to its shortest bond (to Fe)", "isotope": "79Br", "quadrupole_coupling_size_MHz": 128, "highest_NQR_line_MHz": 67.8}, "Br7": {"Vzz_1e21_V_per_m2": 22.8, "asymmetry": 0.34, "Vzz_axis": "towards a neighbouring Fe", "isotope": "79Br", "quadrupole_coupling_size_MHz": 170, "highest_NQR_line_MHz": 86.7}, "Br8": {"Vzz_1e21_V_per_m2": 22.7, "asymmetry": 0.32, "Vzz_axis": "towards a neighbouring Fe", "isotope": "79Br", "quadrupole_coupling_size_MHz": 169, "highest_NQR_line_MHz": 86.2}}}, "ground_state": {"method": "r²SCAN+U+rVV10", "program": "dft", "energy_above_hull_meV_per_atom": 63, "magnetic_order": "ferrimagnetic", "kind_of_order_is_decided_in_this_method": false}, "notes_on_the_results": {"notes": ["By Löwdin's projections, Br3's p orbital along the axis of Vzz holds 1.73 electrons, and the two across it 1.90 each on average; Br7's p orbital along the axis of Vzz holds 1.73 electrons, and the two across it 1.90 each on average; Br8's p orbital along the axis of Vzz holds 1.73 electrons, and the two across it 1.90 each on average. These counts move charge from anions to cations, so they compare only between sites with like neighbours, and to about 0.03 electron. In our tests an imbalance of under 0.2 electron followed the gradient poorly.", "Where the asymmetry is near 1, Vzz's sign and axis say little.", "The remaining notes are on the crystal's structure and ground state.", "The crystal's relaxation began in space group P-3 with 12 atoms in the primitive cell, and didn't keep that symmetry.", "Against the structure on which the magnetic orders were first compared, the lowest one's relaxation shifts atoms by up to 0.17 Å.", "The electrons with a U may settle in several states, and this is the lowest that a search found in this cell."]}, "run_times": {"this_property": ["r²SCAN+U+rVV10 single point with electric field gradients (12 atoms, 120 k-points, spin-polarised): 3.0 min on 16 vCPUs (Intel Xeon).", "r²SCAN+U+rVV10 single point (12 atoms, 120 k-points, spin-polarised): 3.4 min on 16 vCPUs (Intel Xeon).", "Together these used 1.7 vCPU-hours."]}}